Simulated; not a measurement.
{"series": "Capture at the levels of O_Ge in germanium", "what_changes": "the charge", "about": "These values are gathered from the members' own records, and the series may have further members that aren't given here. A pair of members is compared in the methods that have both. The methods disagree on it if two put it in opposite orders, each by more than any stated margin, and it's otherwise too close to tell if one is within that margin. Signs are counted likewise. A percentage is null where the mean size is within the margin. Agreement between methods doesn't show that they're right.", "quantities": [{"quantity": "the level above the valence band, in eV", "methods_and_checks": ["DFT, in supercells of 120 to 224 sites, with the screened hybrid HSE06, r²SCAN with 1/ε∞ of exact exchange (DD-r²SCAN), the middle-range hybrid HISS and plain r²SCAN. Each has its own band edges and its own curves, along the line between the two charges' minima. A small v is a vacancy. HSE06's levels passed their lab check, missing 55 measured ones, mostly in Si, Ge and GaN, by 0.13 eV on average (10% of the gap), while HISS's and r²SCAN's failed it. HSE06's differences within a host missed by 0.14 eV, nearly their own mean size, its only three in oxides were about 0.4 eV too shallow, and no gate oxide or silicon nitride was checked."], "members": [{"member": "(0/-1)", "note": "Its own record has further notes. In O_Ge(-1), O has left its site.", "HSE06": 0.33, "DD-r²SCAN": 0.25, "HISS": 0.44}, {"member": "(-1/-2)", "note": "Its own record has further notes. In O_Ge(-1), O has left its site. In O_Ge(-2), O has left its site.", "HSE06": 0.59, "DD-r²SCAN": 0.56, "HISS": 0.78, "r²SCAN": 0.42}]}, {"quantity": "the mean of the two charges' relaxation energies, in eV", "methods_and_checks": ["DFT, in supercells of 120 to 224 sites, with the screened hybrid HSE06, r²SCAN with 1/ε∞ of exact exchange (DD-r²SCAN), the middle-range hybrid HISS and plain r²SCAN. Each has its own band edges and its own curves, along the line between the two charges' minima. A small v is a vacancy. These missed their lab check: 20 in HSE06, mostly in GaN, were too large by 0.17 eV on average (53% of their mean), as an offset and not a factor, though changes within a host were good to 28%."], "members": [{"member": "(0/-1)", "note": "Its own record has further notes. In O_Ge(-1), O has left its site."}, {"member": "(-1/-2)", "note": "Its own record has further notes. In O_Ge(-1), O has left its site. In O_Ge(-2), O has left its site."}]}, {"quantity": "the classical barrier to capturing an electron, in eV, where the level is in the gap and the curves give one under 2.5", "methods_and_checks": ["DFT, in supercells of 120 to 224 sites, with the screened hybrid HSE06, r²SCAN with 1/ε∞ of exact exchange (DD-r²SCAN), the middle-range hybrid HISS and plain r²SCAN. Each has its own band edges and its own curves, along the line between the two charges' minima. A small v is a vacancy. These missed their lab check: half of 16 in HSE06 were 0.12 to 2.3 eV where the measured activation energy is under 0.09, so a high one doesn't show that the real capture is slow."], "members": [{"member": "(0/-1)", "note": "Its own record has further notes. In O_Ge(-1), O has left its site. HSE06's, DD-r²SCAN's and r²SCAN's rest on an extended curve."}, {"member": "(-1/-2)", "note": "Its own record has further notes. In O_Ge(-1), O has left its site. In O_Ge(-2), O has left its site.", "HSE06": 0.01, "DD-r²SCAN": 0.0, "HISS": 0.04, "r²SCAN": 0.02}]}, {"quantity": "the classical barrier to capturing a hole, in eV, where the level is in the gap and the curves give one under 2.5", "methods_and_checks": ["DFT, in supercells of 120 to 224 sites, with the screened hybrid HSE06, r²SCAN with 1/ε∞ of exact exchange (DD-r²SCAN), the middle-range hybrid HISS and plain r²SCAN. Each has its own band edges and its own curves, along the line between the two charges' minima. A small v is a vacancy. These missed their lab check: half of 16 in HSE06 were 0.12 to 2.3 eV where the measured activation energy is under 0.09, so a high one doesn't show that the real capture is slow."], "members": [{"member": "(0/-1)", "note": "Its own record has further notes. In O_Ge(-1), O has left its site. HSE06's, DD-r²SCAN's, HISS's and r²SCAN's rest on an extended curve.", "r²SCAN": 0.04}, {"member": "(-1/-2)", "note": "Its own record has further notes. In O_Ge(-1), O has left its site. In O_Ge(-2), O has left its site. HSE06's is 0.4 to 0.6, by where the extension begins. DD-r²SCAN's, HISS's and r²SCAN's rest on an extended curve. In HSE06 the range of the hole's barrier includes an extension from a point at which two orbitals seem to mix, which tends to be too high."}]}]}